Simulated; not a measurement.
{"formula": "Ca2MgIn3", "space_group": "Fmmm", "property": "plasma frequency and Fermi velocity", "method": {"name": "r²SCAN", "program": "The DFT code and BoltzTraP2 26.3.1", "known_error": "In our tests on 28 metals, its plasma frequencies missed the measured ones by 13% in the median and were mostly too high, most of all in the magnets Fe and FeSn, at 1.7 and 2.6 times the measured."}, "notes": ["BoltzTraP2 interpolated the bands from 2076 irreducible k-points. The sums over the Fermi surface are at 300 K, without spin–orbit coupling. The plasma frequency is Drude's, unscreened. All electrons are taken to have one mean free path λ, which isn't calculated. Correlations that make electrons heavier are left out."], "values": {"plasma_frequency_eV": 3.67, "rms_fermi_velocity_1e5_m_per_s": 5.91, "resistivity_times_mean_free_path_1e-16_ohm_m2": 23.7, "lowest_plasma_frequency_eV": 2.98, "highest_plasma_frequency_eV": 4.1, "resistivity_times_mean_free_path_along_best_axis_1e-16_ohm_m2": 20.3, "resistivity_times_mean_free_path_along_worst_axis_1e-16_ohm_m2": 33.1}, "structure": {"cell": {"a": 7.478, "b": 9.97, "c": 17.287}, "sites": [["Ca", "8f", 0.25, 0.25, 0.25], ["Ca", "8g", 0.249, 0, 0], ["Mg", "8i", 0, 0, 0.3326], ["In", "8i", 0, 0, 0.1681], ["In", "16m", 0, 0.2491, 0.4158]], "relaxed_in": "r²SCAN", "starting_structure": "a calculated one from the Alexandria database"}, "ground_state": {"method": "r²SCAN", "program": "dft", "energy_above_hull_meV_per_atom": 37, "magnetic_order": "none"}, "notes_on_the_results": {"notes": ["The plasma frequency is 4.10 eV along a, 3.84 along b and 2.98 along c, with a root mean square of 3.67. On their own k-mesh, these sums have 0.40 states per eV and atom at the Fermi level.", "The resistivity times λ is 20.3 × 10⁻¹⁶ Ω m² along a, 21.2 along b and 33.1 along c, with a harmonic mean of 23.7."]}, "run_times": {"this_property": ["r²SCAN single point with band energies, 9 runs (12 atoms, 189 k-points): from 14 s (bands at 51 k-points) to 76 s (bands at 2,076 k-points) on 16 vCPUs (AMD EPYC), summing to 5.9 min.", "BoltzTraP2, band interpolation and Boltzmann transport, 5 runs (12 atoms, 7 bands): from 4 s (51 irreducible k-points) to 31 s (2,076 irreducible k-points) on 4 vCPUs (AMD EPYC), summing to 55 s.", "Together these used 98 vCPU-minutes."]}}